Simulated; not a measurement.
{"formula": "Ba2ZnBiAs", "space_group": "P2_1/m", "property": "phonon spectrum", "method": {"name": "harmonic phonons by finite displacements in r²SCAN+rVV10", "program": "The DFT code for the forces and phonopy 4.13 for the interpolation, with our own scripts for the force constants and sums", "known_error": "In our tests of r²SCAN on insulators without moments, the highest optical frequency at Γ, without any longitudinal shift, was typically 1.3% from the measured one (91 crystals) and the entropy at 298 K 1.2% (62), with nine in ten within about 6 and 4%, but one soft polar mode was 30% too low."}, "notes": ["The force constants are from frozen waves at 8 distinct wavevectors, on a superlattice that is at least 9 Å across.", "The LO–TO splitting is from Born charges and ε∞ found by perturbation theory with r²SCAN.", "The optical frequencies at Γ are without the shift of the longitudinal modes.", "On a superlattice under 10 Å across the displacements may be off by 5% or more, since it has few of the long waves on which they rest.", "The sums over the modes are given whether or not the crystal survives to each temperature, and leave out anharmonicity and thermal expansion.", "An instability between the calculated wavevectors could be missed, as could a weak one to a uniform strain.", "The Debye temperature is that of a Debye spectrum with the same mean frequency, and can lie far from the usual one, which rests on the sound waves.", "The dispersion's lines are in the reciprocal axes of the conventional cell, and run from Γ up to the wave that doubles the primitive cell. A point with * is interpolated, which is least sure for the lowest branches, and can make a real mode imaginary. At ζ = 0 the longitudinal modes have their shift for that direction. On a superlattice under 10 Å across, a low mode with * can be off by half or more, as one was in our test of HfVGe.", "Wavevectors q are in the reciprocal axes of the conventional cell.", "The vibrations are calculated without spin–orbit coupling, which can shift them with such heavy atoms.", "The remaining notes are on the crystal's structure and ground state.", "Without spin–orbit coupling, the gap in r²SCAN+rVV10 of a compound of Pb, Bi or Po can be far wider than the real one, as it is in PbTe and Bi₂Te₃.", "With spin–orbit coupling a gap in r²SCAN+rVV10 is usually too narrow, so it needn't be nearer the real one than the gap without."], "structure": {"cell": {"a": 7.86, "b": 4.691, "c": 10.046, "beta": 106.4}, "sites": [["Ba", "2e", 0.1993, 0.25, 0.3982], ["Ba", "2e", 0.2369, 0.25, 0.9682], ["Zn", "2e", 0.5179, 0.25, 0.7378], ["Bi", "2e", 0.6798, 0.25, 0.3036], ["As", "2e", 0.8286, 0.25, 0.8261]], "relaxed_in": "r²SCAN+rVV10", "starting_structure": "a calculated one from the Alexandria database"}, "values": {"has_imaginary_modes": false, "highest_frequency_cm-1": 265, "optical_frequencies_at_gamma_cm-1": [35, 42, 47, 48, 51, 57, 62, 65, 72, 74, 75, 78, 80, 95, 97, 105, 115, 128, 128, 129, 134, 135, 137, 137, 142, 250, 256], "highest_longitudinal_frequency_at_gamma_cm-1": 265, "frequencies_at_zone_boundary_cm-1": {"q = (0, 0, 1/2)": [19, 28, 32, 33, 46, 47, 50, 52, 54, 58, 60, 66, 74, 77, 78, 84, 89, 95, 110, 112, 129, 129, 129, 136, 136, 136, 150, 153, 254, 256], "q = (1/2, 0, 0)": [22, 26, 29, 39, 41, 43, 48, 52, 60, 65, 68, 69, 77, 77, 78, 80, 96, 97, 103, 112, 128, 129, 130, 134, 136, 136, 140, 143, 260, 263], "q = (1/2, 0, 1/2)": [28, 33, 34, 40, 45, 47, 51, 54, 55, 56, 60, 72, 75, 76, 80, 80, 94, 95, 105, 111, 128, 129, 129, 136, 137, 137, 140, 145, 259, 262], "q = (1/2, 1/2, 1/2)": [36, 36, 48, 48, 52, 52, 57, 57, 70, 70, 74, 74, 75, 75, 87, 87, 101, 101, 105, 105, 127, 127, 131, 131, 140, 140, 149, 149, 247, 247], "q = (1/2, 1/2, 0)": [36, 36, 47, 47, 52, 52, 59, 59, 66, 66, 74, 74, 78, 78, 84, 84, 103, 103, 105, 105, 127, 127, 132, 132, 142, 142, 148, 148, 247, 247], "q = (0, 1/2, 1/2)": [46, 46, 51, 51, 52, 52, 58, 58, 64, 64, 77, 77, 80, 80, 85, 85, 98, 98, 102, 102, 126, 126, 132, 132, 138, 138, 151, 151, 248, 248], "q = (0, 1/2, 0)": [46, 46, 47, 47, 52, 52, 60, 60, 66, 66, 74, 74, 78, 78, 87, 87, 99, 99, 103, 103, 127, 127, 132, 132, 138, 138, 150, 150, 248, 248]}, "dispersion_cm-1": {"(ζ, 0, 0)": {"ζ = 0": [0, 0, 0, 35, 42, 48, 51, 52, 57, 62, 66, 73, 75, 78, 80, 84, 95, 97, 105, 116, 128, 128, 129, 134, 135, 137, 141, 142, 256, 265], "ζ = 1/4*": [14, 17, 29, 33, 42, 47, 48, 49, 59, 63, 68, 72, 76, 77, 77, 83, 96, 98, 100, 116, 128, 129, 129, 135, 135, 137, 140, 143, 258, 264], "ζ = 1/2": [22, 26, 29, 39, 41, 43, 48, 52, 60, 65, 68, 69, 77, 77, 78, 80, 96, 97, 103, 112, 128, 129, 130, 134, 136, 136, 140, 143, 260, 263]}, "(0, ζ, 0)": {"ζ = 0": [0, 0, 0, 35, 42, 47, 48, 51, 57, 63, 65, 72, 73, 75, 78, 80, 95, 97, 105, 115, 128, 129, 133, 134, 137, 137, 142, 162, 250, 256], "ζ = 1/4*": [31, 37, 43, 44, 45, 50, 53, 59, 60, 62, 71, 74, 80, 80, 84, 85, 92, 99, 101, 103, 125, 126, 131, 134, 138, 140, 146, 158, 249, 252], "ζ = 1/2": [46, 46, 47, 47, 52, 52, 60, 60, 66, 66, 74, 74, 78, 78, 87, 87, 99, 99, 103, 103, 127, 127, 132, 132, 138, 138, 150, 150, 248, 248]}, "(0, 0, ζ)": {"ζ = 0": [0, 0, 0, 35, 42, 47, 48, 51, 57, 62, 69, 73, 75, 75, 78, 80, 95, 99, 105, 115, 128, 128, 129, 135, 135, 137, 142, 158, 253, 256], "ζ = 1/4*": [11, 18, 24, 36, 41, 44, 51, 52, 56, 60, 66, 69, 74, 76, 78, 83, 90, 98, 106, 114, 128, 129, 129, 135, 135, 137, 145, 156, 253, 256], "ζ = 1/2": [19, 28, 32, 33, 46, 47, 50, 52, 54, 58, 60, 66, 74, 77, 78, 84, 89, 95, 110, 112, 129, 129, 129, 136, 136, 136, 150, 153, 254, 256]}}, "density_of_states": {"bin_width_cm-1": 20, "percent_of_modes": [1, 7, 20, 18, 14, 7, 18, 9, 0, 0, 0, 0, 6, 0]}, "mean_frequency_cm-1": 98, "mean_frequency_by_element_cm-1": {"Ba": 78, "Zn": 131, "Bi": 65, "As": 139}, "debye_temperature_of_the_mean_frequency_K": 188, "widest_gap_cm-1": 85, "branch_groups": [{"branches": 20, "range_cm-1": [0, 116], "kinetic_energy_percent": {"Ba": 53, "Bi": 27, "Zn": 14}}, {"branches": 8, "range_cm-1": [124, 162], "kinetic_energy_percent": {"As": 46, "Zn": 28, "Ba": 18}}, {"branches": 2, "range_cm-1": [247, 265], "kinetic_energy_percent": {"Zn": 51, "As": 48}}], "zero_point_energy_meV_per_atom": 18.3, "vibrational_free_energy_meV_per_atom": {"50 K": 16, "100 K": 8, "200 K": -24, "298 K": -68, "600 K": -246, "1000 K": -543}, "vibrational_entropy_J_per_K_mol_atoms": {"50 K": 9.9, "100 K": 22.3, "200 K": 37.9, "298 K": 47.5, "600 K": 64.7, "1000 K": 77.4}, "isochoric_heat_capacity_J_per_K_mol_atoms": {"50 K": 14.3, "100 K": 20.8, "200 K": 23.7, "298 K": 24.4, "600 K": 24.8, "1000 K": 24.9}, "isochoric_specific_heat_at_298_K_J_per_g_K": 0.195, "mean_on_site_force_constant_N_per_m": {"Ba": 57, "Zn": 81, "Bi": 63, "As": 101}, "rms_displacement_along_one_axis_at_298_K_Å": {"Ba": 0.124, "Zn": 0.127, "Bi": 0.12, "As": 0.116}, "rms_displacement_along_one_axis_at_0_K_Å": {"Ba": 0.043, "Zn": 0.051, "Bi": 0.039, "As": 0.046}, "rms_displacement_by_axis_at_298_K_Å": {"Ba": {"a": 0.142, "b": 0.11, "c": 0.117}, "Zn": {"a": 0.121, "b": 0.128, "c": 0.134}, "Bi": {"a": 0.127, "b": 0.103, "c": 0.132}, "As": {"a": 0.122, "b": 0.109, "c": 0.124}}}, "ground_state": {"method": "r²SCAN+rVV10", "program": "dft", "energy_above_hull_meV_per_atom": 26, "magnetic_order": "none"}, "notes_on_the_results": {"notes": ["The zone's boundary is listed only where a wave doubles the cell. The softest mode there has 39% of its kinetic energy on Bi, 34% on Ba, 15% on As and 13% on Zn, and moves the atoms mostly along a."]}, "run_times": {"this_property": ["r²SCAN+rVV10 single point, 83 runs: from 18 s (10 atoms, 192 k-points) to 94 s (20 atoms, 96 k-points) on 16 vCPUs, summing to 68 min.", "r²SCAN DFPT permittivity and Born charges with their ground state (10 atoms, 120 k-points, further k-points of its own for the field's response): 1.8 min on 16 vCPUs (AMD EPYC).", "phonopy, phonon spectrum and thermal properties from given force constants (10 atoms): 2 s on 4 vCPUs (AMD EPYC).", "phonopy, phonon density of states from given force constants (10 atoms): 2 s on 4 vCPUs (AMD EPYC).", "phonopy, phonon dispersion from given force constants (10 atoms): 1 s on 4 vCPUs (AMD EPYC).", "Together these used 19 vCPU-hours."]}}